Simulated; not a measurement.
{"material": "rutile TiO₂ with 2 Sc for Ti and 1 O vacancy in 8 formula units, in the lowest arrangement found, as a (110) film clamped to the lattice of IrO₂", "wanted": "its permittivity, soft modes and gap, as a capacitor's dielectric", "series": ["rutile TiO₂ with 2 M for Ti and 1 O vacancy in 8 formula units, in the lowest arrangement found, as a (110) film clamped to the lattice of IrO₂: M changes", "rutile TiO₂ with 2 Sc for Ti and 1 O vacancy in 8 formula units, in the lowest arrangement found, as a (110) film clamped to the lattice of an electrode: the electrode changes", "rutile TiO₂ with 2 Sc for Ti and 1 O vacancy in 8 formula units, in the lowest arrangement found, as a (hkl) film clamped to the lattice of IrO₂: the film's plane changes"], "method": "Plane-wave PAW DFT in VASP 6.6.1 (a patched build, r10), at 0 K and without spin, in a neutral periodic cell, Ti₆Sc₂O₁₅. It has a cutoff of 600 eV, mostly the GW potentials, a correction for Pulay stress, and 16 k-points, moved a quarter of a step off Γ. The learned potential PET-MAD relaxed all 16 distinct arrangements of the added and missing atoms, and the film keeps the stress-free cell's. It then searched for distortions from 33 shaken starts, and PBEsol relaxed its lowest minimum. The arrangements had two searches, of which the second and longer favoured symmetric ones, and replaced the first only if PBEsol put it 3 meV per formula unit lower. As the cell repeats, its added Sc atoms form endless sheets of sites under 4.7 Å apart. Each functional relaxed the atoms and the lattice itself, and went on downhill wherever a vibration at Γ was unstable, alone or with a strain, whose stiffness was taken from the learned potential. So only distortions with this cell's period were tried. The film is a bulk cell with no surfaces, which can stretch and shear out of its plane. Its strain is counted from the stress-free cell's lattice in the same functional, with the shear that its dopants' order gives it, and is positive in tension. The electrode gives only its lattice, which is relaxed in that functional without spin. The misfit is between the two crystals' lattices, each averaged to its ideal phase's symmetry. Force constants are by central differences: along all 66 directions in PBEsol, and along the soft and polar ones (12 in r²SCAN+rVV10 and 13 in the LDA) in the others, with PBEsol's between the rest. Optical permittivities and Born charges are by perturbation theory, which VASP doesn't have for meta-GGAs. So each permittivity that is labelled r²SCAN+rVV10 has that functional's structure and forces, but PBEsol's optical part and Born charges on that structure. For fields of 1 MV/cm, the atoms are relaxed at fixed strain under the field's forces on their zero-field Born charges, with the symmetry that the field leaves. Gaps are on a finer mesh through Γ. A hybrid's is for the r²SCAN+rVV10 structure, as PBEsol's gap there plus the hybrid's change from it on a coarse mesh. The dielectric-dependent hybrid is PBE0 with its share of exact exchange set to 1 over PBEsol's mean optical permittivity there.", "definitions": "Permittivities are relative and at fixed strain, for one domain with classical ions at 0 K, and have no part from moving walls, hopping defects or carriers. a, b and c are the conventional axes of the ideal rutile structure, as this cell deforms them. Where it shears them, values along a, b and c are along the three perpendicular directions that lie nearest to them. A mean is a third of the trace. A numerical range is for every force constant being 0.1 eV/Å² stiffer or softer, and a permittivity is given as over a value where a direction that carries a dipole is too flat to resolve. The permittivity between two fields is the change in electric displacement over the change in field, each applied to the relaxed cell. An axis's soft mode is the lowest transverse vibration that gives at least a tenth of the ions' permittivity along it, or else the one that gives most. Where several give about a tenth, a slight change in the forces can change which that is. Even with no strain, a film's plane can split equal vibrations, and so their share. A negative frequency is an imaginary one. A polar distortion is one that allows a polarisation which the ions on their ideal sites wouldn't, and may be only a dopant's off-centring. Shifts are from the nearest ideal sites, less the anions' mean shift. Their polarisation has no part from the electrons, and includes that of the atoms that move around a dopant or vacancy, which isn't ferroelectricity. Space groups hold within 0.012 Å, and coordinations are Hoppe's effective ones. A cell's framework is the bonds of the cations on Ti's sites, up to 1.3 times each one's mean length. The cell counts as its phase while it keeps most of the ideal framework's bonds, gains few others, and keeps roughly its shape, so it may be tilted, distorted, or rebuilt around a dopant.", "known_errors": ["Against measurements, where the first method is judged by marks that were set beforehand. In these checks alone, a cell with any polar distortion counts as having a 1/ε of 0, since none of the measured crystals is ferroelectric.", "1/ε of rutile, anatase, SnO₂ and GeO₂ at room temperature, in r²SCAN+rVV10, PBEsol and the LDA: 7 values are off by a mean 27%, 31% and 21%, or with signs −23%, −31% and −19% (mark 20%). That misses.", "1/ε of rutile, titanates and BaZrO₃ under 50 K, in r²SCAN+rVV10, PBEsol and the LDA: 6 values are off by a mean 32%, 49% and 31%, or with signs −27%, −49% and −2.7% (mark 20%). That misses.", "1/ε between undoped oxides or their axes, in r²SCAN+rVV10, PBEsol and the LDA: 20 changes are off by 23%, 24% and 26% of their mean size (mark 50%); the sign is right in 20, 20 and 20 of 20 (mark 80%). That passes. Scored again afterwards, with each polar cell's own permittivity: 20 changes are off by 24%, 26% and 26% of their mean size; the sign is right in 20, 19 and 20 of 20.", "1/ε with doping or alloying, in rutile, perovskites and MgO, where Al in rutile has only a sign, in r²SCAN+rVV10, PBEsol and the LDA: 7 changes are off by 132%, 122% and 136% of their mean size (mark 50%); the sign is right in 8, 5 and 7 of 10 (mark 80%). That misses. Scored again afterwards, with each polar cell's own permittivity: 7 changes are off by 62%, 72% and 63% of their mean size; the sign is right in 8, 6 and 7 of 10.", "Anatase's soft mode under strain, with no measurement on strained rutile, in r²SCAN+rVV10, PBEsol and the LDA: 3 changes are off by 113%, 121% and 62% of their mean size (mark 50%); the sign is right in 3, 3 and 3 of 3 (mark 100%). That misses.", "SrTiO₃'s permittivity between ±1 MV/cm at room temperature, from a fit that is probably extrapolated, and which of two directions in rutile a field lowers more, in r²SCAN+rVV10, PBEsol and the LDA: 1 value is off by 39%, 54% and 17%, or with signs 39%, 54% and 17% (mark 30%); the sign is right in 1, 1 and 1 of 1 (mark 100%). That misses.", "Undoped oxides' soft modes at room temperature, in r²SCAN+rVV10, PBEsol and the LDA: 11 values are off by a mean 17%, 27% and 15%, or with signs −14%, −27% and −9% (mark 15%). That misses.", "Lattice constants from rutile to RuO₂, IrO₂ and SnO₂, in r²SCAN+rVV10, PBEsol and the LDA: 6 changes are off by 10%, 17% and 16% of their mean size (mark 20%); the sign is right in 6, 6 and 6 of 6 (mark 100%). That passes.", "Undoped oxides' lattice constants at room temperature, in r²SCAN+rVV10, PBEsol and the LDA: 12 values are off by a mean 0.2%, 0.3% and 1.2%, or with signs −0.2%, −0.3% and −1.2% (mark 0.5%). That passes.", "Undoped oxides' optical permittivity, which for the first method is PBEsol's on its structure, in r²SCAN+rVV10, PBEsol and the LDA: 7 values are off by a mean 15%, 16% and 15%, or with signs 15%, 16% and 15% (mark 10%). That misses.", "Undoped oxides' gaps, mostly optical ones, in HSE06, the dielectric-dependent hybrid, r²SCAN+rVV10, PBEsol and the LDA: 18 values are off by a mean 8%, 6%, 29%, 42% and 40%, or with signs −2.6%, 3.0%, −29%, −42% and −40% (mark 10%); 11 changes are off by 38%, 20%, 38%, 48% and 43% of their mean size (mark 50%); the sign is right in 10, 11, 10, 9 and 10 of 11 (mark 80%). That passes.", "Undoped rutile TiO₂ is much too soft here. Its permittivity in r²SCAN+rVV10 is about 270 along a and 440 along c, against a measured 90 and 167 at room temperature, and 115 and 251 at 4 K (Samara and Peercy). So it probably turns polar too readily with strain or dopants. In PBEsol even the stress-free crystal distorts, by its vibration at (½, ½, ¼), which the real one doesn't.", "A ferroelectric cell's permittivity is that of one frozen domain. So a dopant or strain that makes it more polar can lower it here, and yet raise it at room temperature, by bringing the Curie point nearer. No such permittivity has a check against measurements.", "A finer k-mesh moved a soft mode's force constant by up to 0.1 eV/Å² in rutile, anatase and SrTiO₃, which is about 3% of a permittivity of 100, and 30% of one of 1,000. Equivalent axes can differ by as much. Four cases were repeated whole on finer meshes, which moved their gaps by under 1%.", "In the first 63 repeats in Quantum ESPRESSO, with other potentials, PBEsol's 1/ε differed by a median 3%. Soft crystals differed more: KTaO₃'s permittivity was about 330 here and 2,500 there, and BaO's 109 and 75.", "A doped cell is one arrangement, and not an average over them. So the arrangement, and the cell's shape, can decide the sign of a change, and of a trend with the share.", "The learned potential slightly favours polar forms. Of the first 135 cells that were searched again from another seed, two ended lower, by 1 and 4 meV per formula unit. "], "doubts": ["Some of these results are doubtful; see the notes after them."], "static_permittivity_normal_to_the_film": {"r²SCAN+rVV10": 18.8, "PBEsol": 19.1, "LDA": 21.3}, "static_permittivity_along_a_b_c": {"r²SCAN+rVV10": [29.6, 29.6, 54.2], "PBEsol": [30.5, 30.5, 61.3], "LDA": [32.1, 32.1, 56.8]}, "mean_static_permittivity": {"r²SCAN+rVV10": 37.8, "PBEsol": 40.7, "LDA": 40.3}, "principal_static_permittivities": {"r²SCAN+rVV10": [18.8, 40.4, 54.2], "PBEsol": [19.1, 41.9, 61.3], "LDA": [21.3, 42.9, 56.8]}, "optical_permittivity_along_a_b_c": {"PBEsol on the r²SCAN+rVV10 structure": [5.74, 5.74, 6.31], "PBEsol": [5.7, 5.7, 6.29], "LDA": [5.85, 5.85, 6.43]}, "normal to the film": {"static_permittivity's_numerical_range": {"r²SCAN+rVV10": [18.6, 19.0], "PBEsol": [18.9, 19.3], "LDA": [21.0, 21.6]}, "permittivity_between_fields_of_±1_MV_per_cm": {"r²SCAN+rVV10": 18.8, "PBEsol": 19.0, "LDA": 21.3}, "polarisation_gained_in_each_field_uC_per_cm2": {"r²SCAN+rVV10": [1.55, 1.6], "PBEsol": [1.57, 1.62], "LDA": [1.74, 1.85]}, "energy_stored_in_each_field_J_per_cm3": {"r²SCAN+rVV10": [0.77, 0.8], "PBEsol": [0.78, 0.81], "LDA": [0.86, 0.93]}}, "soft_mode_along_a_b_c_per_cm": {"r²SCAN+rVV10": [217, 217, 95], "PBEsol": [206, 206, 88], "LDA": [211, 211, 89]}, "its_share_of_the_ions'_permittivity": {"r²SCAN+rVV10": [0.14, 0.14, 0.26], "PBEsol": [0.13, 0.13, 0.33], "LDA": [0.12, 0.12, 0.21]}, "the_cell's_lowest_and_highest_optical_vibration_per_cm": {"PBEsol": [77, 842]}, "gap_eV": {"r²SCAN+rVV10": 2.86, "PBEsol": 2.48, "LDA": 2.4, "HSE06": 4.12, "dielectric-dependent hybrid": 4.08}, "dielectric-dependent_hybrid's_share_of_exact_exchange": 0.169, "space_group": {"r²SCAN+rVV10": "Imm2, whose arrangement is itself polar", "PBEsol": "Imm2, whose arrangement is itself polar", "LDA": "Imm2, whose arrangement is itself polar"}, "a_b_c_A": {"r²SCAN+rVV10": [4.547, 4.547, 3.163], "PBEsol": [4.55, 4.55, 3.157], "LDA": [4.502, 4.502, 3.141]}, "angles_deg": {"r²SCAN+rVV10": [90.0, 90.0, 84.8], "PBEsol": [90.0, 90.0, 84.5], "LDA": [90.0, 90.0, 85.2]}, "volume_per_formula_unit_A3": {"r²SCAN+rVV10": 32.55, "PBEsol": 32.52, "LDA": 31.72}, "mean_polar_shift_of_Ti_along_a_b_c_A": {"r²SCAN+rVV10": [0.07, 0.07, 0.0], "PBEsol": [0.074, 0.074, 0.0], "LDA": [0.061, 0.061, 0.0]}, "polarisation_of_the_ions'_shifts_by_formal_charges_uC_per_cm2": {"r²SCAN+rVV10": 11.6, "PBEsol": 12.5, "LDA": 10.1}, "as_a_film": {"normal_along_a_b_c": [0.71, 0.71, 0.0], "electrode's_a_c_A": {"r²SCAN+rVV10": [4.474, 3.161], "PBEsol": [4.472, 3.154], "LDA": [4.44, 3.14]}, "strain_of_a_c_that_sets_the_plane_percent": {"r²SCAN+rVV10": [-3.52, 3.47], "PBEsol": [-3.75, 3.66], "LDA": [-3.4, 3.85]}, "mean_stress_in_the_plane_GPa": {"r²SCAN+rVV10": -2.1, "PBEsol": -2.2, "LDA": -0.8}, "energy_over_the_stress-free_cell_meV_per_formula_unit": {"r²SCAN+rVV10": 61.3, "PBEsol": 64.7, "LDA": 62.9}}, "what_explains_them_in_r²SCAN+rVV10": {"by_element": {"Ti": {"mean_bond_A": 1.899, "shortest_bond_A": 1.766, "coordination": 4.9, "largest_shift_A": 0.41, "mean_PBEsol_born_charge_along_a_b_c_e": [5.3, 5.3, 5.99]}, "Sc": {"mean_bond_A": 2.108, "shortest_bond_A": 2.085, "coordination": 6.0, "largest_shift_A": 0.08, "mean_PBEsol_born_charge_along_a_b_c_e": [4.31, 4.31, 4.87]}, "O": {"largest_shift_A": 0.16, "mean_PBEsol_born_charge_along_a_b_c_e": [-2.69, -2.69, -3.05]}}, "framework's_bonds": {"ideal": 45, "lost": 0, "new": 0}, "cations_on_the_sites_beside_each_anion_vacancy": ["Ti Ti Ti"], "valence_edge": {"over_the_mean_potential_at_the_oxygen_cores_eV": 122.55, "elements'_shares": {"O": 0.98}}, "conduction_edge": {"over_the_mean_potential_at_the_oxygen_cores_eV": 125.41, "elements'_shares": {"Ti": 0.88, "O": 0.08}}}, "changes": {"from": "rutile TiO₂ with 2 Sc for Ti and 1 O vacancy in 8 formula units, in the lowest arrangement found, as a (110) film at 0% biaxial strain", "1000 over the static permittivity normal to the film": {"r²SCAN+rVV10": 0.8, "PBEsol": 0.4, "LDA": -0.8, "methods_agree_on_the_sign": "no"}, "1000 over the mean static permittivity": {"r²SCAN+rVV10": 0.2, "PBEsol": -0.5, "LDA": -1.8, "methods_agree_on_the_sign": "too close to tell"}, "the permittivity between fields of ±1 MV/cm normal to the film": {"r²SCAN+rVV10": -0.3, "PBEsol": -0.2, "LDA": 0.4, "methods_agree_on_the_sign": "too close to tell"}, "the gap, in eV": {"r²SCAN+rVV10": 0.17, "PBEsol": 0.16, "LDA": 0.14, "HSE06": 0.19, "dielectric-dependent hybrid": 0.2, "methods_agree_on_the_sign": "yes"}}, "r²SCAN+rVV10_structure": {"cell_A": [[4.747, 4.747, 0.0], [4.337, -4.337, 0.0], [-4.542, -0.205, -6.325]], "fractional_positions": {"Ti": "0.3686 0.8982 0.7963; 0.0723 0.6018 0.2037; 0.8845 0.3665 0.7330; 0.2866 0.2500 0.5000; 0.6515 0.1335 0.2670; 0.8078 0.7500 0.5000", "Sc": "0.9846 0.9993 0.9986; 0.4859 0.5007 0.0014", "O": "0.3743 0.1587 0.7313; 0.3743 0.5726 0.7313; 0.0738 0.7500 0.5000; 0.1430 0.3413 0.2687; 0.1430 0.9274 0.2687; 0.1678 0.4928 0.9855; 0.8519 0.0583 0.7267; 0.8519 0.6684 0.7267; 0.5568 0.2500 0.5000; 0.9442 0.2500 0.5000; 0.6251 0.4417 0.2733; 0.3044 0.0045 0.0090; 0.6822 0.0072 0.0145; 0.6251 0.8316 0.2733; 0.7954 0.4955 0.9910"}}, "notes_on_the_results": {"doubts": ["The dopants have one of several orientations to the film, the same at every strain. In the stress-free cell, PBEsol's permittivity is 19.2 normal to this plane, and 19.2 to 59.4 over the planes that are equivalent without dopants or distortions.", "Since the film keeps the shear of its dopants' order, lengths in its plane differ by up to 3.1% in r²SCAN+rVV10 from those of an unsheared film on that electrode, whose permittivity could differ by tens of percent."]}, "run_times": ["a search with the learned potential PET-MAD, 3 runs (12 to 23 atoms): 35 to 118 s each on 16 vCPUs (AMD EPYC, Intel Xeon).", "a search with the learned potential PET-MAD (23 atoms): 119 s on 32 vCPUs (AMD EPYC).", "PBEsol relaxation in VASP, 5 runs (12 to 23 atoms): 179 to 350 s each on 16 vCPUs (AMD EPYC).", "PBEsol forces on displaced atoms in VASP, 8 runs (23 atoms): 623 to 1,080 s each on 16 vCPUs (AMD EPYC, Intel Xeon).", "r²SCAN+rVV10 relaxation in VASP, 3 runs (12 to 23 atoms): 896 to 994 s each on 16 vCPUs (AMD EPYC, Intel Xeon).", "PBEsol permittivity and Born charges by perturbation theory in VASP, 3 runs (23 atoms): 998 to 1,673 s each on 16 vCPUs (AMD EPYC, Intel Xeon).", "r²SCAN+rVV10 forces on displaced atoms in VASP, 8 runs (23 atoms): 595 to 868 s each on 16 vCPUs (AMD EPYC, Intel Xeon).", "r²SCAN+rVV10 relaxation under constant forces in VASP, 2 runs (23 atoms): 1,080 to 1,359 s each on 16 vCPUs (AMD EPYC).", "r²SCAN+rVV10 levels on a fine mesh in VASP (23 atoms): 544 s on 16 vCPUs (AMD EPYC).", "PBEsol relaxation under constant forces in VASP, 2 runs (23 atoms): 246 to 267 s each on 16 vCPUs (AMD EPYC).", "PBEsol levels on a fine mesh in VASP, 3 runs (23 atoms): 241 to 333 s each on 16 vCPUs (AMD EPYC, Intel Xeon).", "LDA relaxation in VASP, 3 runs (12 to 23 atoms): 327 to 499 s each on 16 vCPUs (AMD EPYC).", "LDA forces on displaced atoms in VASP, 4 runs (23 atoms): 264 to 974 s each on 16 vCPUs (AMD EPYC, Intel Xeon).", "LDA permittivity and Born charges by perturbation theory in VASP (23 atoms): 1,429 s on 16 vCPUs (AMD EPYC).", "LDA relaxation under constant forces in VASP, 2 runs (23 atoms): 162 to 267 s each on 16 vCPUs (AMD EPYC, Intel Xeon).", "LDA levels on a fine mesh in VASP (23 atoms): 339 s on 16 vCPUs (AMD EPYC).", "HSE06 single point in VASP, 2 runs (23 atoms): 594 to 658 s each on 32 vCPUs (AMD EPYC).", "dielectric-dependent hybrid single point in VASP (23 atoms): 581 s on 32 vCPUs (AMD EPYC)."]}